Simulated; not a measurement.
{"material": "amorphous Al₄₆B₃₈Zr₁₆ oxide", "family": "silicate glasses and oxynitrides", "design": {"base": "Al", "second": "B", "second_percent": 38, "third": "Zr", "third_percent": 16, "fourth": null, "fourth_percent": 0, "nitrogen": 0}, "nominal_atomic_percent": {"Al": 17.83, "B": 14.73, "O": 61.24, "Zr": 6.2}, "method": "One cell of this glass, which learned potentials quenched from the melt and DFT then relaxed. One cell's values scatter about the glass's. Springs kept the hot anions from pairing. So fast a quench leaves more disorder than a real glass has, and the composition may really crystallise or unmix. VASP then calculated the cells in r²SCAN+rVV10 at one k-point, without spin. A cell counts as relaxed if no force is over 0.15 eV/Å. A learned potential proposes how the ions follow a strain or a field, and directions in which it slides are pinned. That can leave one cell's modulus a fifth too high. The moduli are Voigt's averages, an upper bound. Neighbours are counted within 1.32 times the cation's usual distance to its three nearest anions, and their means are over the cations. The mean bond length averages each kind of bond's median. The formation energy is from the elements' crystals and molecules, whose runs had their own cutoff and k-meshes, with no correction. The electrons' responses are plain r²SCAN's. The spectrum is of independent electrons on a finer mesh, with the empty bands raised by HSE06's shift. Tauc's line is fitted where α is 30,000 to 200,000 per cm, and no gap is given where it ends well below the cells' lowest transitions. The index is at 633 nm, from ε∞ in a finite field, with that spectrum's dispersion.", "check_against_measurements": {"summary": "Against measurements on dense films and bulk glasses of oxides and oxynitrides, this method's mean error, and its root-mean-square error in a change, were: density 1% low and 5% (45 cases); Young's modulus 18% low and 21% (29 cases); index 1% high and 3% (34 cases); dielectric constant κ 3% low and 37% (76 cases); Tauc gap 13% low and 23% (31 cases, and 1 with no value). Over amorphous materials of all sorts, they were 1% high and 2% for 50 bond lengths, and 1% high and 13% for 53 coordination numbers. No formation energy or thermal conductivity was compared.", "properties": {"density": {"bar": "met", "least_change_taken_as_resolved": "12%"}, "Young's modulus": {"bar": "missed, with an error in a change of 21% (23% among films), against a bar of 11% and 64% for predicting no change", "least_change_taken_as_resolved": "26%"}, "refractive index": {"bar": "missed, with an error in a change of 4.1% among films, against a bar of 3.5% and 19% for predicting no change", "least_change_taken_as_resolved": "7%"}, "dielectric constant κ": {"bar": "missed, with an error in a change of 37% (45% among films), against a bar of 15% and 90% for predicting no change", "least_change_taken_as_resolved": "57%"}, "Tauc gap": {"bar": "missed, with an error in a change of 23%, against a bar of 9% and 39% for predicting no change", "least_change_taken_as_resolved": "26%"}, "mean bond length": {"bar": "missed, with an error in a change of 2.7% among films, against a bar of 2% and 22% for predicting no change", "least_change_taken_as_resolved": "4%"}, "mean coordination number": {"bar": "missed, with an error in a change of 13% (15% among films), against a bar of 10% and 69% for predicting no change", "least_change_taken_as_resolved": "17%"}}}, "atoms_in_the_cell": {"Al": 18, "B": 14, "O": 60, "Zr": 6}, "density_g_per_cm3": 3.292, "youngs_modulus_gpa": 114.132, "mean_coordination": 4.447, "mean_bond_length_angstrom": 1.781, "formation_energy_ev_per_atom": -3.038, "static_dielectric_constant": 8.576, "refractive_index": 1.724, "tauc_gap_ev": 5.495, "bulk_modulus_gpa": 91.721, "shear_modulus_gpa": 44.148, "electronic_dielectric_constant": 2.917, "hse06_gap_between_levels_at_gamma_ev": 4.621, "failures": [], "structure_from_the_learned_potential": {"cubic_cell_side_angstrom": 10.275, "positions_angstrom": {"Al": [[9.668, 2.583, 3.882], [0.481, 2.642, 1.035], [0.736, 4.83, 8.631], [6.929, 1.117, 4.478], [9.647, 5.678, 6.328], [8.319, 7.758, 2.156], [2.576, 2.85, 2.75], [1.251, 7.589, 8.26], [3.393, 3.016, 7.686], [3.079, 4.268, 0.117], [5.201, 5.429, 8.297], [1.408, 9.35, 5.774], [6.532, 6.302, 3.766], [0.109, 0.008, 2.204], [9.487, 5.393, 0.648], [8.245, 6.856, 8.773], [3.213, 9.852, 3.786], [5.399, 8.425, 8.652]], "B": [[2.216, 6.774, 0.748], [1.124, 0.957, 7.74], [7.908, 3.163, 1.343], [9.45, 5.564, 3.489], [7.82, 4.012, 4.753], [1.5, 0.184, 10.153], [9.237, 9.974, 4.57], [4.69, 1.0, 9.679], [7.66, 9.8, 9.365], [3.105, 1.641, 5.048], [5.264, 10.005, 5.869], [5.984, 1.659, 1.726], [2.47, 9.108, 1.707], [0.546, 2.974, 6.573]], "O": [[0.894, 6.147, 7.32], [2.564, 5.559, 1.262], [1.77, 9.969, 2.66], [3.844, 9.21, 2.221], [2.514, 0.44, 5.364], [1.509, 2.228, 7.379], [3.044, 4.342, 3.534], [0.153, 5.89, 4.597], [8.97, 2.375, 1.567], [2.592, 2.832, 1.008], [5.439, 6.556, 5.134], [5.3, 9.185, 6.956], [2.315, 9.522, 0.369], [2.073, 7.674, 1.817], [5.043, 1.187, 0.822], [7.976, 10.038, 5.071], [6.573, 2.842, 1.498], [0.535, 0.855, 0.64], [5.453, 7.656, 0.109], [0.419, 2.674, 5.31], [7.299, 8.514, 8.695], [6.453, 4.387, 4.324], [4.539, 7.019, 7.896], [10.221, 3.956, 7.272], [10.078, 8.517, 8.59], [3.462, 1.612, 3.691], [8.912, 4.236, 3.614], [0.37, 0.211, 6.901], [6.249, 0.851, 2.807], [4.659, 4.279, 7.102], [4.211, 1.938, 8.854], [5.707, 0.983, 5.712], [2.996, 5.964, 5.305], [9.595, 8.821, 2.11], [7.961, 2.501, 4.669], [4.655, 9.349, 4.789], [8.631, 7.109, 6.972], [9.636, 5.876, 9.235], [7.999, 4.448, 0.897], [6.823, 5.793, 8.803], [4.903, 9.943, 9.454], [0.369, 4.056, 0.043], [1.679, 0.499, 8.864], [3.43, 2.682, 5.837], [6.666, 8.142, 2.694], [8.204, 0.35, 8.462], [2.369, 8.278, 4.505], [4.726, 4.797, 9.927], [7.395, 9.922, 0.393], [8.308, 6.494, 3.46], [9.669, 0.686, 3.693], [2.245, 8.481, 7.08], [5.487, 5.781, 2.443], [0.838, 2.642, 2.783], [8.157, 6.858, 0.635], [1.977, 6.954, 9.727], [0.004, 5.735, 2.278], [10.039, 9.009, 5.128], [2.458, 4.185, 8.726], [8.227, 4.737, 5.84]], "Zr": [[5.689, 9.253, 1.342], [6.241, 5.768, 0.678], [4.519, 4.577, 5.04], [3.929, 7.684, 5.978], [8.909, 9.164, 7.168], [1.902, 6.204, 3.526]]}}, "structure_relaxed_by_dft": {"cubic_cell_side_angstrom": 10.265, "positions_angstrom": {"Al": [[9.662, 2.575, 3.881], [0.473, 2.629, 1.012], [0.732, 4.828, 8.614], [6.92, 1.12, 4.495], [9.638, 5.674, 6.323], [8.315, 7.751, 2.146], [2.567, 2.834, 2.731], [1.251, 7.576, 8.255], [3.393, 3.013, 7.672], [3.073, 4.252, 0.104], [5.197, 5.425, 8.286], [1.406, 9.334, 5.768], [6.511, 6.366, 3.74], [0.106, 0.023, 2.204], [9.485, 5.391, 0.639], [8.24, 6.864, 8.775], [3.205, 9.842, 3.787], [5.399, 8.416, 8.651]], "B": [[2.214, 6.754, 0.748], [1.129, 0.956, 7.726], [7.898, 3.164, 1.347], [9.441, 5.556, 3.477], [7.809, 4.012, 4.748], [1.504, 0.171, 10.134], [9.224, 9.953, 4.563], [4.679, 1.002, 9.677], [7.665, 9.807, 9.368], [3.091, 1.641, 5.04], [5.264, 10.001, 5.882], [5.968, 1.667, 1.749], [2.466, 9.087, 1.708], [0.552, 2.98, 6.556]], "O": [[0.896, 6.142, 7.302], [2.567, 5.535, 1.26], [1.76, 9.951, 2.661], [3.842, 9.191, 2.227], [2.504, 0.441, 5.367], [1.516, 2.232, 7.37], [3.035, 4.318, 3.526], [0.154, 5.879, 4.591], [8.956, 2.362, 1.543], [2.584, 2.816, 0.989], [5.451, 6.566, 5.137], [5.311, 9.168, 6.962], [2.319, 9.501, 0.366], [2.072, 7.654, 1.819], [5.032, 1.19, 0.837], [7.96, 10.019, 5.071], [6.561, 2.851, 1.518], [0.537, 0.844, 0.631], [5.445, 7.651, 0.12], [0.446, 2.684, 5.287], [7.296, 8.513, 8.695], [6.437, 4.367, 4.315], [4.526, 7.013, 7.902], [10.204, 3.951, 7.26], [10.069, 8.509, 8.593], [3.448, 1.597, 3.677], [8.903, 4.225, 3.599], [0.362, 0.22, 6.885], [6.234, 0.859, 2.831], [4.665, 4.27, 7.095], [4.201, 1.941, 8.852], [5.703, 0.994, 5.733], [3.013, 5.959, 5.284], [9.573, 8.83, 2.113], [7.963, 2.495, 4.676], [4.643, 9.352, 4.799], [8.631, 7.109, 6.967], [9.625, 5.872, 9.216], [7.997, 4.452, 0.898], [6.812, 5.804, 8.8], [4.895, 9.932, 9.459], [0.37, 4.048, 0.031], [1.683, 0.499, 8.85], [3.431, 2.684, 5.825], [6.66, 8.129, 2.704], [8.212, 0.362, 8.457], [2.373, 8.272, 4.51], [4.72, 4.786, 9.915], [7.392, 9.924, 0.407], [8.299, 6.489, 3.448], [9.658, 0.689, 3.697], [2.238, 8.474, 7.081], [5.466, 5.779, 2.44], [0.829, 2.625, 2.761], [8.149, 6.861, 0.623], [1.968, 6.928, 9.716], [0.001, 5.731, 2.262], [10.033, 8.991, 5.119], [2.455, 4.19, 8.703], [8.222, 4.742, 5.83]], "Zr": [[5.674, 9.254, 1.338], [6.238, 5.745, 0.676], [4.527, 4.563, 5.03], [3.932, 7.681, 5.98], [8.896, 9.162, 7.162], [1.91, 6.182, 3.519]]}}, "run_times": ["melt and quench on the learned potential PET-MAD-S 1.6 (with VASP's single points, to correct its pressure), 6 runs (98 atoms): 3,062 to 4,499 s each on 4 vCPUs (AMD EPYC, Intel Xeon).", "r²SCAN+rVV10 relaxation in VASP, 6 runs (98 atoms): 146 to 539 s each on 16 vCPUs (AMD EPYC, Intel Xeon).", "r²SCAN response to a field in VASP, 4 runs (98 atoms): 684 to 886 s each on 16 vCPUs (AMD EPYC, Intel Xeon).", "r²SCAN+rVV10 force constants in VASP, 4 runs (98 atoms): 355 to 585 s each on 16 vCPUs (AMD EPYC).", "r²SCAN+rVV10 elastic constants in VASP, 6 runs (98 atoms): 386 to 680 s each on 16 vCPUs (AMD EPYC, Intel Xeon).", "HSE06 levels in VASP, 4 runs (98 atoms): 90 to 110 s each on 16 vCPUs (Intel Xeon).", "r²SCAN optical spectrum in VASP, 4 runs (98 atoms): 225 to 741 s each on 16 vCPUs (AMD EPYC, Intel Xeon).", "r²SCAN response to a field in VASP (again, by damped steps, as the Born charges had missed their sum rule) (98 atoms): 955 s on 16 vCPUs (AMD EPYC)."]}